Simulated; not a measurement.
{"formula": "Ba4GaON3", "space_group": "Pbca", "property": "Bader charges", "method": {"name": "r²SCAN, with Bader's analysis of the density", "program": "our DFT code", "known_error": "In our tests on over 100 crystals, our DFT code's and VASP's mean charges of an element differed by 0.01 e in the median, and by about 0.3 e at most, in perchlorates, where our DFT code's match a calculation with all the electrons."}, "notes": ["A Bader charge is not an oxidation state: in a salt it's usually smaller, and in an alloy it also counts how the atoms share the space.", "Our own script averages the atoms' charges, and gives any maximum of the density on a bond between two like atoms of a non-metal or metalloid to those atoms.", "The remaining notes are on the crystal's structure and ground state.", "The gap in r²SCAN is typically 20 to 30% too narrow, by our tests."], "structure": {"cell": {"a": 7.876, "b": 24.719, "c": 7.865}, "sites": [["Ba", "8c", 0.0172, 0.0609, 0.1464], ["Ba", "8c", 0.0515, 0.7347, 0.7364], ["Ba", "8c", 0.1408, 0.5625, 0.8359], ["Ba", "8c", 0.1906, 0.149, 0.4661], ["Ga", "8c", 0.2025, 0.1712, 0.0154], ["O", "8c", 0.2613, 0.0266, 0.5219], ["N", "8c", 0.0714, 0.1275, 0.8609], ["N", "8c", 0.1415, 0.6316, 0.1508], ["N", "8c", 0.1874, 0.2471, 0.0094]], "relaxed_in": "r²SCAN", "starting_structure": "a measured one from the Crystallography Open Database"}, "values": {"mean_charges_e": {"Ba": 1.38, "Ga": 1.19, "O": -1.48, "N": -1.74}, "mean_basin_volumes_Å3": {"Ba": 25.5, "Ga": 13.5, "O": 20.3, "N": 18.5}}, "ground_state": {"method": "r²SCAN", "program": "our DFT code", "energy_above_hull_meV_per_atom": 50, "magnetic_order": "none"}, "run_times": {"this_property": ["Our DFT code, r²SCAN single point with Bader charges (72 atoms, 32 k-points): 78 s on 16 vCPUs (AMD EPYC)."]}}